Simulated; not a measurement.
{"formula": "MoMnGe", "space_group": "I4/mmm", "property": "relaxed structure and formation energy", "method": {"name": "r²SCAN", "program": "dft", "known_error": "On magnetic metals in our tests, it missed measured formation enthalpies by 0.08 eV per atom and volumes by 2% on average. Its competing phases and elements may have used any of our builds. Put on one zero, their energies agreed within 0.13 meV per atom in nine of ten, but about one magnetic run in fifty ended in another state."}, "notes": ["A learned potential took the relaxation's first steps, and DFT finished it. No distortion of lower symmetry was looked for, except any that an order of spins or orbitals brings, so the crystal may be unstable against one.", "The hull is built from a list of measured and predicted phases of these elements, in the same method. Most of those were relaxed by a learned potential and then loosely by DFT, which in a few left the potential's cell as it was.", "In our tests the cohesive energies of 22 transition metals missed by 0.4 eV per atom on average, and a compound carries its elements' errors in proportion.", "The states at the Fermi level are averaged over about 0.1 eV.", "The formation energy is relative to bcc Mo, antiferromagnetic δ-Mn (lower in r²SCAN than its usual form) and diamond Ge.", "Our list of phases has no other structure of this formula, so none was compared.", "r²SCAN can give a metal moments that are too large, or that the real one lacks, and can choose the wrong order.", "r²SCAN's large moments on Mn made several metals' volumes over 5% too large in our tests."], "values": {"formation_energy_eV_per_atom": -0.062, "energy_above_hull_meV_per_atom": 112, "cohesive_energy_eV_per_atom": 4.31, "band_gap_eV": 0.0, "states_at_fermi_level_per_eV_per_atom": 0.49, "unenhanced_sommerfeld_coefficient_mJ_per_K2_per_mol_of_atoms": 1.16, "density_g_per_cm3": 8.44, "volume_Å3_per_atom": 14.65, "magnetic_order": "antiferromagnetic", "kind_of_order_is_decided_in_this_method": true, "net_moment_μB_per_formula_unit": 0.0, "dimensions_of_bonding": 3, "is_polar": false, "nearest_neighbours_Å": {"Mn–Ge": 2.58, "Mo–Ge": 2.6}, "neighbours": {"Mo": "5 Ge (1 at 2.60 and 4 at 2.61 Å) and 4 Mn at 2.80 Å", "Mn": "4 Ge at 2.58 Å, 4 Mn at 2.59 Å and 4 Mo at 2.80 Å [cuboctahedron]", "Ge": "4 Mn at 2.58 Å and 5 Mo (1 at 2.60 and 4 at 2.61 Å)"}, "shortest_distances_of_other_pairs_Å": {"Mo–Mo": 3.46, "Ge–Ge": 3.64}, "lowest_mixture_of_other_formulas": [{"formula": "Mn5Ge3", "space_group": "P6_3/mcm", "share_of_atoms": 0.533, "formation_energy_eV_per_atom": -0.193, "structure_is_from": "the Materials Project"}, {"formula": "Mo3Ge", "space_group": "Pm-3n", "share_of_atoms": 0.427, "formation_energy_eV_per_atom": -0.155, "structure_is_from": "the Materials Project"}, {"formula": "MoGe2", "space_group": "Pnma", "share_of_atoms": 0.04, "formation_energy_eV_per_atom": -0.144, "structure_is_from": "the Materials Project"}], "energy_above_that_mixture_meV_per_atom": 112}, "structure": {"cell": {"a": 3.664, "c": 13.093}, "sites": [["Mo", "4e", 0, 0, 0.1622], ["Mn", "4c", 0, 0.5, 0], ["Ge", "4e", 0, 0, 0.3608]], "relaxed_in": "r²SCAN", "before_relaxation": {"source": "a calculated one from the Alexandria database", "space_group": "I4/mmm", "cell": {"a": 3.643, "c": 12.965}, "sites": [["Mo", "4e", 0, 0, 0.1666], ["Mn", "4c", 0, 0.5, 0], ["Ge", "4e", 0, 0, 0.3675]]}}, "run_times": {"relaxation_and_ground_state": ["The learned potential PET-OMat, first guess at the structure, which DFT may not use (6 atoms): 14 s on 4 vCPUs (AMD EPYC).", "r²SCAN single point, 15 runs: from 7 s (6 atoms, 512 k-points, light settings) to 31 s (6 atoms, 1,125 k-points, spin-polarised) on 4 vCPUs (Intel Xeon), summing to 4.8 min.", "r²SCAN single point, 9 runs (spin-polarised): from 6 s (12 atoms, 256 k-points, light settings) to 34 s (24 atoms, 128 k-points, light settings) on 16 vCPUs, summing to 2.5 min.", "r²SCAN relaxation, 2 runs (6 atoms, 400 k-points, spin-polarised): 21 s (7 steps) and 48 s (12 steps) on 4 vCPUs (Intel Xeon).", "r²SCAN relaxation (12 atoms, 200 k-points, spin-polarised, 6 steps): 28 s on 16 vCPUs (Intel Xeon).", "r²SCAN single point, 3 runs (6 atoms, spin-polarised, light settings): from 34 s (576 k-points) to 4.4 min (512 k-points) on 4 vCPUs (Intel Xeon), summing to 5.6 min.", "r²SCAN single point with band energies (12 atoms, 484 k-points, bands at 141 k-points, spin-polarised): 22 s on 16 vCPUs (Intel Xeon).", "Together these used 1.7 vCPU-hours."]}}